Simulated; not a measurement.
{"step": "CCHCHCHO* + O* → CCHCHCO* + OH*", "face": "W(110)", "about": "Part of a network of reactions for the thermal atomic layer deposition of W on itself. The slab was cut from the crystal at rev-vdW-DF2's lattice (a = 3.172 Å), and is 6.7 Å thick, with its lowest 50% of atoms held. In rev-vdW-DF2's tests of this slab with Cl, CO and an adatom, a finer k-mesh than the energies' moved an energy of adsorption by up to 0.04 eV (2.1%), a wider cell (where the site was the same) by 0.010 eV (0.5%), and more held layers by 0.02 eV (0.8%), where the percentages are of those energies' mean size.", "method": "Plane-wave PAW DFT in our DFT code. rev-vdW-DF2 made the structures and vibrations, from starts that learned potentials proposed, and r²SCAN+rVV10, optB88-vdW and RPBE are single points on those structures. optB88-vdW is close kin to rev-vdW-DF2, so their agreement shows little, and RPBE has no dispersion, so it binds large fragments too weakly. A star marks what is adsorbed. Each fragment is alone in its cell on a clean face, where a film that grows is crowded and rough. Energies are electronic, with no zero-point energy unless they say so. The slab is W64, with its lowest 32 atoms held, in a cell of 1.14 nm² by 22.5 Å, with a dipole correction. Its k-mesh is 3×3 for structures and 3×3 for energies, which are extrapolated from a Gaussian smearing of 0.2 eV. Each energy had a search for lower electronic states. rev-vdW-DF2's also tested for a magnet, and the other methods have spin only where it found one. Wavenumbers are with the slab held still, so by the reduced mass the stretch of a bond to one of its atoms is too low, by up to about half where that atom is much the lighter. Reactants and products are each at their lowest found, and apart, from runs that aren't among those timed here. Atoms count as bonded within 1.22 times the sum of their covalent radii plus 0.1 Å, and hollows of different stacking aren't told apart.", "search": "The learned potential PET-MAD began 18 scans and 40 guesses with the bonds half made, and refined the lowest, which it also tried at 24 other places. Another learned potential climbed from 32 copies of the lowest tops. DFT tried 3 of the lowest paths, and a lower one may exist. Moves between sites and conformers are taken to be faster than the step. One calculator jumped between all these structures, which is the likely cause of any warning on its trajectory's energy.", "known_errors": ["Against 15 barriers of small molecules on Ru, Rh, Ir and NiAl, derived from measurements (three are those of functionals that match molecular beams, one of them RPBE), the mean absolute error was 0.41 eV (46% of the mean size) in rev-vdW-DF2, 0.50 (55%) in r²SCAN+rVV10, 0.35 (39%) in optB88-vdW and 0.16 (18%) in RPBE. On average rev-vdW-DF2 put the 7 from the gas 0.56 eV (77%) too low, the 5 splittings on the surface 0.29 eV (31%) too low and the 3 recombinations 0.28 eV (22%) too high. In rev-vdW-DF2, 29 differences between them of over 0.2 eV (0.87 on average) were 58% off, and 86% had the right sign. So rev-vdW-DF2 missed our pass mark (0.2 eV and 25%, with differences under 50% off and 85% right in sign). RPBE met it. Trends between faces are barely tested. No measured case had a halogen, a precursor or a large ligand, or was on Mo or a silicide.", "A random 162 steps were searched again on PET-MAD alone, about three times as hard and from another seed. In rev-vdW-DF2 its top was over 0.1 eV lower (about 14% of a typical barrier) in 24, and that much higher in 11. Only 10 of the lower ones were converged saddles that lead to the products, and those were at most 0.5 eV lower.", "As a test of the program alone, VASP made r²SCAN+rVV10 single points on the same structures for 1099 steps of smaller fragments without spin. Its barriers differed from our DFT code's by a mean 0.004 eV (0.6% of their mean size), and by at most 0.03."], "outcome": "The top is a saddle that was converged on DFT's forces, with a negative curvature along its mode. DFT relaxations from its two sides gave the structures before and after it. Those could stop at 0.05 eV/Å, so either may be a shelf and no true minimum.", "top_above_the_reactants_eV": {"rev-vdW-DF2": 1.59, "r²SCAN+rVV10": 1.7, "optB88-vdW": 1.69, "RPBE": 1.58, "range": "0.12 eV, 7% of their mean size (0.11 eV without RPBE)"}, "reaction_energy_eV": {"rev-vdW-DF2": 0.62, "r²SCAN+rVV10": 0.57, "optB88-vdW": 0.67, "RPBE": 0.63, "range": "0.10 eV, 16% of their mean size (0.10 eV without RPBE)", "signs": "agree"}, "rates": {"about": "By transition-state theory, at kT/h over the highest in free energy of the top and the two sides, with no tunnelling, diffusion or count of equivalent paths. Where two fragments meet, a constant is per site, and is to be multiplied by both coverages. The adsorbate's atoms vibrate harmonically on a rigid slab, with imaginary modes and those under 50 cm⁻¹ raised to that, which understates the entropy of what is loosely bound.", "°C": [200, 300, 400], "forward": {"rev-vdW-DF2_zero_point_change_to_the_top_eV": -0.15, "rev-vdW-DF2_prefactor_over_the_top_at_300_°C_per_s": "6.5e+12", "log10_rate_constant_per_s": {"rev-vdW-DF2": [-2.6, 0.1, 2.1], "r²SCAN+rVV10": [-3.7, -0.8, 1.3], "optB88-vdW": [-3.7, -0.8, 1.3], "RPBE": [-2.5, 0.2, 2.1], "range": [1.2, 1.0, 0.8], "range_without_RPBE": [1.1, 0.9, 0.8]}}, "backward": {"rev-vdW-DF2_zero_point_change_to_the_top_eV": -0.14, "rev-vdW-DF2_prefactor_over_the_top_at_300_°C_per_s": "5.6e+12", "log10_rate_constant_per_s": {"rev-vdW-DF2": [3.9, 5.5, 6.6], "r²SCAN+rVV10": [2.3, 4.1, 5.4], "optB88-vdW": [3.3, 5.0, 6.2], "RPBE": [4.1, 5.6, 6.7], "range": [1.8, 1.5, 1.3], "range_without_RPBE": [1.6, 1.4, 1.2]}}}, "in_rev-vdW-DF2": {"apart": {"CCHCHCHO*": "C to 3 W; C to 1 W (×3); O to 2 W", "O*": "O to 3 W", "CCHCHCO*": "C to 3 W (×2); C to 1 W (×2); O to 2 W", "OH*": "O to 3 W"}, "along_the_path": {"before": {"eV_against_the_top_on_the_structures_mesh": -1.18, "parting_C6–H7_Å": 1.11, "forming_H7–O9_Å": 2.58, "bonded": "C to 3 W (×2); C to 2 W; C to 1 W; O to 2 W; O to 3 W"}, "top": {"eV_against_the_top_on_the_structures_mesh": 0.0, "parting_C6–H7_Å": 1.52, "forming_H7–O9_Å": 1.26, "bonded": "C to 3 W (×2); C to 1 W (×2); H to 1 W; O to 1 W; O to 3 W"}, "after": {"eV_against_the_top_on_the_structures_mesh": -0.5, "parting_C6–H7_Å": 2.52, "forming_H7–O9_Å": 0.98, "bonded": "C to 3 W (×2); C to 1 W (×2); O to 1 W; O to 2 W"}}, "at_the_top": {"bonds_to_the_slab_Å": {"C1–W(s)": [2.04, 2.18, 2.22], "C2–W(s)": [2.46], "C4–W(s)": [2.35], "C6–W(s)": [2.22, 2.42, 2.55], "H7–W(s)": [1.97], "O8–W(s)": [2.01], "O9–W(s)": [2.08, 2.11, 2.33]}, "own_bonds_Å": {"C1–C2": 1.44, "C2–H3": 1.1, "C2–C4": 1.45, "C4–H5": 1.09, "C4–C6": 1.43, "C6–O8": 1.36}, "bader_charge_e": -2.77, "bader_charges_e": {"C1": -0.88, "C2": -0.15, "H3": 0.06, "C4": -0.18, "H5": 0.07, "C6": 0.09, "H7": 0.37, "O8": -1.04, "O9": -1.1}, "work_function_eV": {"clean": 5.02, "with_it": 4.8}, "d_band_centre_of_the_bonded_atoms_when_clean_eV": 0.0, "largest_move_of_a_slab_atom_Å": 0.18, "wavenumbers_cm-1": "1459i 150 197 242 298 343 353 366 390 422 476 505 525 577 694 749 812 979 1028 1094 1144 1183 1303 1353 1458 3000 3062", "structure_Å": "C1 0.00 0.00 1.36; C2 0.65 -1.01 2.15; H3 0.09 -1.67 2.82; C4 2.09 -0.91 2.36; H5 2.59 -1.48 3.14; C6 2.67 0.26 1.78; H7 2.00 1.62 1.81; O8 3.92 0.70 2.09; O9 1.88 2.80 1.38; W(s) -1.29 0.93 0.09; W(s) -0.35 -1.67 0.00; W(s) 1.50 0.95 0.02; W(s) 2.40 -1.69 0.16; W(s) 4.34 0.90 0.14; W(s) 3.33 3.52 0.04; W(s) 0.51 3.59 0.03"}}, "run_times": ["a search for a fragment's poses with the learned potential PET-MAD (72 atoms): 503 s on 16 vCPUs (Intel Xeon).", "a search for a step's saddles with the learned potential PET-MAD (73 atoms): 1,453 s on 16 vCPUs (Intel Xeon).", "rev-vdW-DF2 search for a saddle and its ends in our DFT code, with the learned potential PET-MAD choosing the steps, 2 runs (73 atoms): 1,245 to 2,337 s each on 16 vCPUs (Intel Xeon).", "rev-vdW-DF2 relaxation of a slab in our DFT code (64 atoms): 78 s on 16 vCPUs (Intel Xeon).", "rev-vdW-DF2 single point on a slab in our DFT code, with a search for lower electronic states, 3 runs (64 to 73 atoms): 35 to 337 s each on 16 vCPUs (AMD EPYC).", "r²SCAN+rVV10 single point on a slab in our DFT code, with a search for lower electronic states, 2 runs (64 to 73 atoms): 182 to 196 s each on 16 vCPUs (AMD EPYC, Intel Xeon).", "optB88-vdW single point on a slab in our DFT code, with a search for lower electronic states, 2 runs (64 to 73 atoms): 72 to 75 s each on 16 vCPUs (AMD EPYC, Intel Xeon).", "RPBE single point on a slab in our DFT code, with a search for lower electronic states, 2 runs (64 to 73 atoms): 36 to 102 s each on 16 vCPUs (AMD EPYC, Intel Xeon).", "searches for saddles and their ends with a learned potential, and not DFT (73 atoms): 15 s on one shared H100.", "rev-vdW-DF2 force constants of an adsorbate by finite differences in our DFT code, 2 runs (73 atoms): 623 to 1,538 s each on 16 vCPUs (AMD EPYC, Intel Xeon)."]}